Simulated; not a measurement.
{"formula": "Ba3Au2Sb2", "space_group": "C2/m", "property": "Bader charges", "method": {"name": "r²SCAN+rVV10, with Bader's analysis of the density", "program": "our DFT code", "known_error": "In our tests on over 100 crystals, our DFT code's and VASP's mean charges of an element differed by 0.01 e in the median, and by about 0.3 e at most, in perchlorates, where our DFT code's match a calculation with all the electrons."}, "notes": ["Sites are numbered by element in the order of the structure's list, and are given only where an element's atoms differ by 0.05 e or more.", "A Bader charge is not an oxidation state: in a salt it's usually smaller, and in an alloy it also counts how the atoms share the space.", "Our own script averages the atoms' charges, and gives any maximum of the density on a bond between two like atoms of a non-metal or metalloid to those atoms.", "Electrons between the atoms, as in an electride, count as an atom's unless the density has a maximum there.", "The values leave out spin–orbit coupling."], "structure": {"cell": {"a": 12.142, "b": 4.943, "c": 8.414, "beta": 110.01}, "sites": [["Ba", "2a", 0, 0, 0], ["Ba", "4i", 0.1729, 0, 0.6522], ["Au", "4i", 0.3057, 0, 0.0617], ["Sb", "4i", 0.4652, 0, 0.664]], "relaxed_in": "r²SCAN+rVV10", "starting_structure": "a calculated one from the Alexandria database"}, "values": {"mean_charges_e": {"Ba": 1.29, "Au": -0.81, "Sb": -1.12}, "charges_of_unlike_sites_e": {"Ba1": 1.33, "Ba2": 1.27}, "mean_basin_volumes_Å3": {"Ba": 29.0, "Au": 30.9, "Sb": 44.3}}, "ground_state": {"method": "r²SCAN+rVV10", "program": "our DFT code", "energy_above_hull_meV_per_atom": 106, "magnetic_order": "none"}, "run_times": {"this_property": ["Our DFT code, r²SCAN+rVV10 single point with Bader charges (7 atoms, 400 k-points): 12 s on 16 vCPUs (AMD EPYC)."]}}